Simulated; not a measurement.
{"series": "Core levels after a step on α-cristobalite SiO₂(101) with 4.9 single silanols per nm²: first BCl₃ binds at O–H and loses Cl as HCl; and in this step HY replaces the grafted group's Cl with Y, releasing HCl", "what_changes": "the molecule HY", "about": "These values are gathered from the members' own records, and the series may have further members that aren't given here. A pair of members is compared in the methods that have both. The methods disagree on it if two put it in opposite orders, each by more than any stated margin, and it's otherwise too close to tell if one is within that margin. Signs are counted likewise. A percentage is null where the mean size is within the margin. Agreement between methods doesn't show that they're right.", "quantities": [{"quantity": "B 1s binding energy from the clean face's vacuum level, in eV", "methods_and_checks": ["Plane-wave PAW DFT in VASP 6.6.1, as the difference of total energies with and without a core hole, corrected on a surface for the hole's periodic images. Each functional takes the same structure, which r²SCAN+rVV10 in our DFT code relaxed, mostly from a learned potential's proposal. Each element's binding energies are tied to one measured line, so the functionals' agreement on their size shows little, and it's their changes between members that test them. The runs have a frozen core, and on our test molecules r²SCAN's 2p shifts of Al, Si, P and S were on average 6 to 7% larger than all-electron PySCF's, by up to 0.6 eV, and some metals' were off by as large a share or more. A small shift whose initial- and final-state parts nearly cancel can be off by a larger one. A member with unlike atoms of an element gives the sort that its note names. Unless the quantity names an element, that atom can be of another element from one member to the next, as the one that binds comes first. Outside metals each face has its own zero, its vacuum level, so a change of binding energy between faces includes that of their potentials, and spectra wouldn't show it as it stands. Members can differ in their site and coverage, and their own records have the known errors."], "members": [{"member": "H₂O", "note": "1s of B in BClHO, bonded to O and Cl, and to O of the surface; its sort is unchecked against measurements", "r²SCAN": 199.06, "HSE06": 199.0, "PBEsol": 198.97}, {"member": "NH₃", "note": "1s of B in BClH2N, bonded to N and Cl, and to O of the surface; its own record has a doubt; its sort is unchecked against measurements", "r²SCAN": 198.48, "HSE06": 198.42, "PBEsol": 198.44}], "agreement": {"margin": 0.1, "all methods": {"on_each_member's_sign": {"agree": 2, "disagree": 0}, "on_each_pair's_order": {"agree": 1, "disagree": 0}}, "HSE06 against r²SCAN": {"on_each_member's_sign": {"agree": 2, "disagree": 0}, "on_each_pair's_order": {"agree": 1, "disagree": 0}, "mean_difference": -0.06, "mean_absolute_difference_as_percent_of_the_mean_size": 0.0, "mean_absolute_difference_in_changes_between_members_as_percent_of_their_mean_size": 0.0}, "PBEsol against r²SCAN": {"on_each_member's_sign": {"agree": 2, "disagree": 0}, "on_each_pair's_order": {"agree": 1, "disagree": 0}, "mean_difference": -0.065, "mean_absolute_difference_as_percent_of_the_mean_size": 0.0, "mean_absolute_difference_in_changes_between_members_as_percent_of_their_mean_size": 8.6}}}, {"quantity": "Cl 2p3/2 binding energy from the clean face's vacuum level, in eV", "methods_and_checks": ["Plane-wave PAW DFT in VASP 6.6.1, as the difference of total energies with and without a core hole, corrected on a surface for the hole's periodic images. Each functional takes the same structure, which r²SCAN+rVV10 in our DFT code relaxed, mostly from a learned potential's proposal. Each element's binding energies are tied to one measured line, so the functionals' agreement on their size shows little, and it's their changes between members that test them. The runs have a frozen core, and on our test molecules r²SCAN's 2p shifts of Al, Si, P and S were on average 6 to 7% larger than all-electron PySCF's, by up to 0.6 eV, and some metals' were off by as large a share or more. A small shift whose initial- and final-state parts nearly cancel can be off by a larger one. A member with unlike atoms of an element gives the sort that its note names. Unless the quantity names an element, that atom can be of another element from one member to the next, as the one that binds comes first. Outside metals each face has its own zero, its vacuum level, so a change of binding energy between faces includes that of their potentials, and spectra wouldn't show it as it stands. Members can differ in their site and coverage, and their own records have the known errors."], "members": [{"member": "H₂O", "note": "2p3/2 of Cl in BClHO, bonded to B; its sort is unchecked against measurements", "r²SCAN": 205.78, "HSE06": 205.79, "PBEsol": 205.75}, {"member": "NH₃", "note": "2p3/2 of Cl in BClH2N, bonded to B; its own record has a doubt; its sort is unchecked against measurements", "r²SCAN": 205.82, "HSE06": 205.84, "PBEsol": 205.79}], "agreement": {"margin": 0.1, "all methods": {"on_each_member's_sign": {"agree": 2, "disagree": 0}, "on_each_pair's_order": {"agree": 0, "disagree": 0, "too_close_to_tell": 1}}, "HSE06 against r²SCAN": {"on_each_member's_sign": {"agree": 2, "disagree": 0}, "on_each_pair's_order": {"agree": 0, "disagree": 0, "too_close_to_tell": 1}, "mean_difference": 0.015, "mean_absolute_difference_as_percent_of_the_mean_size": 0.0, "mean_absolute_difference_in_changes_between_members_as_percent_of_their_mean_size": null}, "PBEsol against r²SCAN": {"on_each_member's_sign": {"agree": 2, "disagree": 0}, "on_each_pair's_order": {"agree": 0, "disagree": 0, "too_close_to_tell": 1}, "mean_difference": -0.03, "mean_absolute_difference_as_percent_of_the_mean_size": 0.0, "mean_absolute_difference_in_changes_between_members_as_percent_of_their_mean_size": null}}}, {"quantity": "shift from the substrate's own line, of a surface atom that the species has changed, in eV", "methods_and_checks": ["Plane-wave PAW DFT in VASP 6.6.1, as the difference of total energies with and without a core hole, corrected on a surface for the hole's periodic images. Each functional takes the same structure, which r²SCAN+rVV10 in our DFT code relaxed, mostly from a learned potential's proposal. Each element's binding energies are tied to one measured line, so the functionals' agreement on their size shows little, and it's their changes between members that test them. The runs have a frozen core, and on our test molecules r²SCAN's 2p shifts of Al, Si, P and S were on average 6 to 7% larger than all-electron PySCF's, by up to 0.6 eV, and some metals' were off by as large a share or more. A small shift whose initial- and final-state parts nearly cancel can be off by a larger one. A member with unlike atoms of an element gives the sort that its note names. Unless the quantity names an element, that atom can be of another element from one member to the next, as the one that binds comes first. Outside metals each face has its own zero, its vacuum level, so a change of binding energy between faces includes that of their potentials, and spectra wouldn't show it as it stands. Members can differ in their site and coverage, and their own records have the known errors."], "members": [{"member": "H₂O", "note": "1s of surface O bonded to Si, and to B of the species; its sort is unchecked against measurements", "r²SCAN": 0.48, "HSE06": 0.48, "PBEsol": 0.49}, {"member": "NH₃", "note": "1s of surface O bonded to Si, and to B of the species; its own record has a doubt; its sort is unchecked against measurements", "r²SCAN": 0.41, "HSE06": 0.39, "PBEsol": 0.42}], "agreement": {"margin": 0.1, "all methods": {"on_each_member's_sign": {"agree": 2, "disagree": 0}, "on_each_pair's_order": {"agree": 0, "disagree": 0, "too_close_to_tell": 1}}, "HSE06 against r²SCAN": {"on_each_member's_sign": {"agree": 2, "disagree": 0}, "on_each_pair's_order": {"agree": 0, "disagree": 0, "too_close_to_tell": 1}, "mean_difference": -0.01, "mean_absolute_difference_as_percent_of_the_mean_size": 2.2, "mean_absolute_difference_in_changes_between_members_as_percent_of_their_mean_size": null}, "PBEsol against r²SCAN": {"on_each_member's_sign": {"agree": 2, "disagree": 0}, "on_each_pair's_order": {"agree": 0, "disagree": 0, "too_close_to_tell": 1}, "mean_difference": 0.01, "mean_absolute_difference_as_percent_of_the_mean_size": 2.2, "mean_absolute_difference_in_changes_between_members_as_percent_of_their_mean_size": null}}}]}